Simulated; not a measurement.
{"defect": "Ge in place of Si", "place": "0.7 Å into the Si from interface 1, the (001) interface of Si₀.₇₅Ge₀.₂₅ under Si", "stack": "Si₀.₇₅Ge₀.₂₅ on Si(001)", "series": ["Ge on the Si site of Si in a stack of Si₀.₇₅Ge₀.₂₅ on Si(001), by its depth at interface 1, the (001) interface of Si₀.₇₅Ge₀.₂₅ under Si"], "model": "The clean cell has 240 atoms and is 12.2 × 12.2 Å in the plane. It repeats 17 Å of Si₀.₇₅Ge₀.₂₅ and 16 Å of Si, with no vacuum. The cell is a coherent (001) superlattice of 17 Å of Si₀.₇₅Ge₀.₂₅ and 16 Å of Si, with Si's r²SCAN lattice constant in the plane (a = 5.444 Å). The Si₀.₇₅Ge₀.₂₅ is compressed by 0.9%. The alloy is quasi-random, with nearly its mean composition in each plane, and its band edges are those of a small cell that was chosen to match larger random ones'. It was built from the ideal lattices, and r²SCAN relaxed its atoms and, with the alloy ordered, its period.", "method": "Plane-wave PAW DFT in our DFT code, with waves that fade out about a cutoff of 510 eV and end at 561, the one k-point (¼, ¼, ¼) and 0.01 eV of Gaussian smearing. The meta-GGA r²SCAN and the screened hybrid HSE06 each relaxed all the atoms, at a fixed lattice. The learned potential PET-MAD, which knows no charge, relaxed 46 starts near this site and proposed 6 forms. Rough neutral single points, and then the relaxed states' orbitals, suggested which charges could be stable with the Fermi level between about -0.3 and 1.1 eV on HSE06's scale below. No charge past ±4 was tried, nor past ±2 in a cell that differs from the clean one only by an O atom or an added H. r²SCAN relaxed the likeliest forms, and some that were built by rule, with the charge +2, +1 or 0. In each charge that it held, it also relaxed any new form among the lowest two that another learned potential found from those forms and 32 or more distortions. That search had two rounds, whose starts and forms are counted together, repeats included. The second had more and other distortions, and handed up to twice as many forms to r²SCAN. HSE06 relaxed the lowest of them and further starts, with the charge 0. Each charge's lowest state was then solved again, in every functional, with a free spin and a search for lower electronic states. A charge counts only if it stays at the defect. Its periodic images are removed by this study's own solution of Komsa and Pasquarello's model, with a Gaussian charge and a fitted dipole between layers of calculated permittivity, lined up at the far atoms. As a check, HSE06 relaxed each state again in a cell of twice the area, without that search. A layer's band edges are calculated apart, in the same functional on a k-mesh, and lined up by the potential at its inner atoms. They are the bulk material's, and lack a thin layer's confinement, though a monolayer's are those of the lone sheet. A crystal's have r²SCAN's shift from spin–orbit coupling, which nothing else has, and a glass's lie in the tails of its bands. No energy has vibrations or temperature.", "known_errors": "Against 10 measured levels of dangling bonds at Si and SiC under SiO₂, HSE06 was 0.58 eV off on average (28% of the gap). That failed our check, as it did no better between like cases than predicting no change. On Si its +1/0 levels were on average 0.31 eV too low (28%), and its 0/−1 levels 0.13 eV too high (12%). On SiC those of a C adatom over a second-layer C, which may not be the measured centre, were 2.01 eV too high (62%). Against 46 measured levels of main-group defects in bulk crystals, placed in the middle of such stacks' channels, HSE06 gave a value for 43, and was 0.13 eV off on average (7% of the gap). That missed our marks, but beat predicting no change between like cases. Against 24 measured levels of transition metals placed likewise, HSE06 was 0.18 eV off on average (13% of the gap). That passed our check. Against 7 measured valence offsets of heterojunctions, HSE06 was 0.12 eV off on average (23% of their size). That missed our marks, but beat predicting no change between like cases. HSE06's isotropic hyperfine couplings were a median of 22% from 9 measured ones. That missed our marks, but beat predicting no change between like cases. This stack's HSE06 barrier for holes from Si₀.₇₅Ge₀.₂₅ into Si, as a mean over its interfaces, is 0.04 eV (21%) over the median of 4 laboratories' measurements. A 4×4 k-mesh moved r²SCAN's formation energies of seven defects by up to 0.03 eV (about 1%) in a stack on Si that is 12 Å wide, and a Si vacancy's by 0.18 eV (about 5%) in one of 11 Å. The search for forms had one round unless the method says two, and it can miss a lower one, above all in a glass. After one round, a harder search put some charge over 0.1 eV lower in r²SCAN in 18 of 70 random defects, by 0.55 eV on average (19% of those formation energies) and up to 1.3. After two, a third round did so in 8 of 50 others, by 0.47 eV on average (23% of those formation energies) and up to 1.0. A state with fewer than two unpaired electrons had our DFT code's light search for lower electronic states, and its standard one lowered none of 180 such states. In 139 defects, VASP's r²SCAN levels on the same structures differed by 0.02 eV on average (0.8% of the first layer's HSE06 gap).", "notes": ["Other charges were tried only in r²SCAN, which gave none that HSE06 took up. This cell can't show a shallow level."], "conventions": "Edges, levels and orbitals count from each functional's own valence edge of Si₀.₇₅Ge₀.₂₅, where that layer comes nearest to the defect. A formation energy has the Fermi level there, and exchanges atoms with Ge and Si. A solid element has its r²SCAN structure, a dense k-mesh, and no spin unless it's Cr, Mn, Fe, Co or Ni. Atoms keep their numbers in the clean stack. The near atoms' places count from the defect's centre, with z across the layers. Each is at its periodic image nearest that, so a bond may cross the cell's edge. An IAO charge is an atom's charge in our DFT code's intrinsic atomic orbitals.", "the_site_in_the_clean_stack_in_HSE06": {"atoms": [{"atom": "Si125", "bonds_angstrom": ["Si 2.353", "Si 2.357", "Si 2.357", "Si 2.362"], "bond_angles_degrees": [108.9, 109.0, 109.0, 109.3, 110.1, 110.5], "iao_charge": 0.0}]}, "band_edges_eV": {"HSE06": {"Si₀.₇₅Ge₀.₂₅": {"valence": 0.0, "conduction": 0.91}, "Si": {"valence": -0.26, "conduction": 0.86}}, "HISS": {"Si₀.₇₅Ge₀.₂₅": {"valence": 0.0, "conduction": 1.17}, "Si": {"valence": -0.28, "conduction": 1.12}}, "TASK": {"Si₀.₇₅Ge₀.₂₅": {"valence": 0.0, "conduction": 0.83}, "Si": {"valence": -0.25, "conduction": 0.75}}, "r²SCAN": {"Si₀.₇₅Ge₀.₂₅": {"valence": 0.0, "conduction": 0.57}, "Si": {"valence": -0.24, "conduction": 0.52}}, "G₀W₀ from HSE06, in the bulk crystal, on HSE06's scale, with no like correction to the defect's levels": {"known_error": "G₀W₀'s edges aren't shown to be better than the hybrids'. It has no vertex terms or vibrations, its gap of Si is 1.41 eV, or 26% over the 1.12 measured at room temperature, and a start from r²SCAN made seven crystals' gaps 6 to 15% narrower.", "Si₀.₇₅Ge₀.₂₅": {"valence": -0.55, "conduction": 0.62}, "Si": {"valence": -0.81, "conduction": 0.6}}}, "lowest held charges as the Fermi level rises through the gap of Si₀.₇₅Ge₀.₂₅": {"HSE06": ["0"], "HISS": ["0"], "TASK": ["0"], "r²SCAN": ["0"]}, "charge_states": [{"charge": "0", "formation_energy_eV": {"HSE06": 0.04, "HISS": 0.01, "r²SCAN": 0.03}, "in_HSE06": {"net_spin_moment_mu_B": 0, "atoms": [{"atom": "Ge241", "bonds_angstrom": {"Si115": 2.391, "Si131": 2.394, "Si116": 2.395, "Si140": 2.4}, "bond_angles_degrees": [108.9, 109.0, 109.1, 109.3, 110.1, 110.5], "iao_charge": -0.09}], "new_bonds_angstrom": {"Si115–Ge241": 2.39, "Si116–Ge241": 2.39, "Si131–Ge241": 2.39, "Si140–Ge241": 2.4}, "largest_move_of_a_host_atom_angstrom": {"within 5 Å": 0.04, "beyond": 0.01}, "included_correction_for_periodic_images_eV": 0.0, "near_atoms_angstrom": {"Ge241": [0.0, 0.0, 0.0], "Si115": [-1.86, -0.6, -1.37], "Si131": [-0.62, 1.84, 1.4], "Si116": [1.85, 0.59, -1.4], "Si140": [0.63, -1.85, 1.39], "Si126": [3.65, 1.2, -0.01], "Si129": [-1.23, 3.65, 0.04], "Si101": [1.23, 2.39, -2.77], "Si110": [2.42, -1.26, -2.73], "Si141": [1.23, 2.43, 2.74], "Si128": [-3.66, -1.23, 0.0], "Si148": [-2.44, 1.21, 2.74], "Si145": [-1.21, -2.45, 2.73], "Si150": [2.44, -1.23, 2.74], "Si108": [-2.43, 1.2, -2.77], "Si130": [1.26, -3.67, 0.03], "Ge105": [-1.23, -2.42, -2.77]}}, "change of HSE06's formation energy in a cell of twice the area, eV": 0.0}], "charges_tried_and_not_held": {"r²SCAN": {"+2": "a hole lay in the stack's own filled states, wholly or in part", "+1": "a hole lay in the stack's own filled states, wholly or in part"}}, "agreement_of_the_functionals": {"formation_energies_of_one_sign": "1 of 1"}, "run_times": ["r²SCAN relaxation in our DFT code, 8 runs (240 atoms): 38 to 231 s each on 16 vCPUs (AMD EPYC, Intel Xeon).", "search of the defect's forms with the learned potential PET-MAD, 2 runs (240 atoms): 142 to 195 s each on 16 vCPUs (Intel Xeon).", "r²SCAN single point with a search for lower states in our DFT code, 2 runs (240 atoms): 121 to 267 s each on 16 vCPUs (AMD EPYC, Intel Xeon).", "r²SCAN rough single points on the proposed forms in our DFT code (240 atoms): 106 s on 16 vCPUs (Intel Xeon 6975P-C).", "relaxations with a learned potential, and not DFT, 2 runs (240 atoms): 3 to 7 s each on one shared H100.", "HSE06 relaxation in our DFT code, 2 runs (240 to 480 atoms): 15 to 34 s each on one H200.", "HSE06 single point with a search for lower states in our DFT code (240 atoms): 36 s on one H200.", "HSE06 relaxation in our DFT code (240 atoms): 469 s on 16 vCPUs (Intel Xeon).", "HSE06 single point with a search for lower states in our DFT code (240 atoms): 1,053 s on 32 vCPUs (AMD EPYC 9755).", "HISS single point with a search for lower states in our DFT code (240 atoms): 633 s on 32 vCPUs (AMD EPYC).", "HISS single point with a search for lower states in our DFT code (240 atoms): 59 s on one H200.", "TASK single point with a search for lower states in our DFT code, 2 runs (240 atoms): 129 to 140 s each on 16 vCPUs (AMD EPYC).", "HSE06 relaxation in our DFT code (480 atoms): 31 s on one H100."]}